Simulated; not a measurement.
{"formula": "Li4CaB10O16(OH)4", "space_group": "Pnc2", "property": "point defect", "of": {"defect": "F on O's site", "site": ["O", "4c", 0.2193, 0.1753, 0.3747]}, "method": {"name": "r²SCAN supercell at one k-point, searched from several starting structures in PBEsol, corrected for its size, and set against HSE06's band edges", "program": "VASP 6.6.1, with our DFT code for the band edges and the permittivity, and pydefect 0.10.1 for the correction"}, "notes": ["Only the nearest neighbours are listed, so longer bonds may be left out.", "The remaining notes are on the crystal's structure and ground state.", "The gap in r²SCAN is typically 20 to 30% too narrow, by our tests."], "caution": "Some of these results are doubtful; see the notes after them.", "values": {"stable_charges": null, "transition_levels": null, "formation_energy_with_fermi_level_at_valence_band_top_eV": null, "formation_energy_with_fermi_level_in_mid_gap_eV": null}, "structure": {"cell": {"a": 8.284, "b": 8.793, "c": 9.335}, "sites": [["Li", "4c", 0.1767, 0.057, 0], ["Li", "4c", 0.3246, 0.5464, 0.1907], ["Ca", "2a", 0, 0, 0.372], ["H", "4c", 0.3194, 0.1211, 0.3649], ["H", "4c", 0.3147, 0.6475, 0.7686], ["B", "2a", 0, 0, 0.7206], ["B", "2b", 0.5, 0, 0.9676], ["B", "4c", 0.0714, 0.7484, 0.608], ["B", "4c", 0.1821, 0.225, 0.752], ["B", "4c", 0.3165, 0.7231, 0.4516], ["B", "4c", 0.4304, 0.2399, 0.0945], ["O", "4c", 0.0665, 0.1811, 0.1611], ["O", "4c", 0.0976, 0.5976, 0.1191], ["O", "4c", 0.1016, 0.0932, 0.8077], ["O", "4c", 0.1779, 0.6606, 0.5354], ["O", "4c", 0.2193, 0.1753, 0.3747], ["O", "4c", 0.2441, 0.6685, 0.8481], ["O", "4c", 0.3257, 0.1752, 0.6744], ["O", "4c", 0.3944, 0.0925, 0.0641], ["O", "4c", 0.399, 0.5996, 0.3815], ["O", "4c", 0.4277, 0.6935, 0.051]], "relaxed_in": "r²SCAN", "starting_structure": "a calculated one from the Materials Project"}, "ground_state": {"method": "r²SCAN", "program": "our DFT code", "energy_above_hull_meV_per_atom": 2, "magnetic_order": "none"}, "notes_on_the_results": {"notes": ["Charges from +1 to −1 were calculated, in a supercell of 156 atoms whose images lie 12.1 Å apart. There, at one mean-value k-point, away from Γ, VASP relaxed 13 defect structures with PBEsol, and then, with r²SCAN, the best at each charge that the defect held. A relaxation stops, often at its first step in the second functional, once it is predicted to gain under 4 meV more in the first or 8 meV in the second, and that gain is counted. One that runs out of steps may have up to 50 meV left. The size correction (after Kumagai and Oba) uses a static permittivity of 6.5 to 8.6 by axis. Of three sites it is on the one that is lowest at a charge of +1, by 0.32 and 0.58 eV in PBEsol. Its other charges were started only there, and on another site its levels may differ. Of the ten sites that O has, only three were calculated.", "The band edges are HSE06's, by our DFT code, 6.9 eV apart. Aligned by the mean electrostatic potential, HSE06's valence-band top lies 0.86 eV below r²SCAN's, and its conduction-band bottom 0.39 eV above r²SCAN's, whose gap is 5.60 eV with the supercell's settings. Unless it is said below, a deep level stays put while those edges move, so its depth changes by that edge's shift.", "The defect's levels aren't settled, since at a charge of +1 a run didn't finish or didn't settle.", "The study goes on without counting those runs of the defect, so none of the numbers below is settled. As the Fermi level rises through the gap, the defect's charge goes from +1 to −1. (+1/−1) lies 3.73 eV above the valence-band top and 3.12 eV below the conduction-band bottom. It takes more than one electron at once (negative U), and there the charge 0 lies 1.38 eV higher.", "At a charge of +1, it has 1 B at 1.51 Å and 1 H at 1.81 Å, where O had 1 H at 0.96 Å and 1 B at 1.48 Å, and one H atom has moved 1.3 Å away from the defect's site. At a charge of −1, it has 1 B at 1.49 Å, where O had 1 H at 0.96 Å and 1 B at 1.48 Å (of which 1 H is now 2.79 Å away), and one H atom has moved 1.9 Å away from the defect's site.", "Formation energy, not settled: 1.75 eV with the Fermi level in mid-gap (−1.68 eV at the valence-band top and −1.06 eV at the conduction-band bottom), under the conditions of growth that favour the defect most, with chemical potentials, counted from the elements at 0 K, of −3.52 eV for F and −1.84 eV for O, in equilibrium with H₂ gas at 1000 K and 1 bar, solid CaB₃O₅(OH) from the Materials Project, solid Ca₂B₈O₁₃(OH)₂ from the Materials Project, solid CaB₃O₄(OH)₃ from the Materials Project and solid CaF₂ from the Materials Project. Where the energy is below zero, the defect would form until it had moved the Fermi level. These energies put the crystal 2 meV per atom above its competing phases of other formulas, which is within the functional's error, so it is taken as level with them, which narrows the chemical potentials' range or fixes them.", "At a charge of +1 at least one starting structure didn't settle, or rearranged the whole cell, and is left out."], "on_the_method": {"known_error": "Twenty donors' levels were 0.15 eV from measured ones on average, but the seven deeper than 0.1 eV were 0.4 off and the worst 1.4; formation energies were 0.5 eV off for Schottky and Frenkel pairs, nearly all in halides, and a like calculation of neutral oxygen vacancies was 0.8 eV off."}}, "run_times": {"this_property": ["Our DFT code, r²SCAN single point (78 atoms, 3×3×3 k-mesh): 28 s on 16 vCPUs (Intel Xeon).", "Our DFT code, HSE06 single point (78 atoms, 8 k-points): 5.0 min on 16 vCPUs (Intel Xeon).", "Our DFT code, r²SCAN single point with band energies (78 atoms, 36 k-points, bands at 4 k-points): 17 s on 16 vCPUs (AMD EPYC).", "Our DFT code, r²SCAN DFPT Γ-point phonons, permittivity and Born charges with their ground state (78 atoms, 3×3×3 k-mesh, further k-points of its own for the field's response): 13 min on 16 vCPUs (Intel Xeon).", "pydefect, finite-size charge corrections, 11 runs: 2 to 3 s each on 4 vCPUs (AMD EPYC), summing to 25 s.", "Its runs, timed or not, include those on the perfect crystal, and any on an element, but not those behind its hull of competing phases."]}}